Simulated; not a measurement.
{"formula": "TiAg3Zn12", "space_group": "P4/mmm", "property": "optical response and colour of a metal", "method": {"name": "r²SCAN", "program": "dft", "known_error": "In our tests on 21 metals, its reflectance near 633 nm missed the measured one by 4 percentage points in the median, but by 19 to 28 in copper, TiN and AuAl₂, and in an earlier test by 38 in VN."}, "notes": ["The spectrum is that of independent particles, without local fields or spin–orbit coupling. The free electrons' damping isn't calculated, but taken as 0.1 eV. The transitions between bands are smeared by 0.1 eV, and their lifetimes, which would smooth peaks and dips, are left out.", "A reflectance is a flat surface's at normal incidence, and the colour is that of its mirror reflection in daylight. They and ε are means over polarisations. The film is free-standing and has that mean ε, and the sunlight is AM1.5G. The sphere is far smaller than the wavelength, and a value for a range is a mean over photon energy. The dip is the lowest clear local minimum from 390 to 750 nm, and its place is only rough.", "The lowest plasmon is taken as the first energy at which ε₁ rises through zero with an ε₂ under 2, or under 5 if that zero is sharp. The strongest peak of energy loss can lie far higher. Over 8 eV ε₁ often grazes zero, so the plasmon can be many eV wide, and another zero could have counted. Its energy hasn't been tested against measurement."], "values": {"unscreened_plasma_energy_of_free_electrons_eV": 5.27, "least_unscreened_plasma_energy_over_polarisations_eV": 3.1, "polarisation_of_plasmon_and_onset": "across c", "lowest_plasmon_eV": 12.5, "interband_onset_eV": null, "reflectance_percent": {"450 nm": 73, "550 nm": 75, "633 nm": 71, "650 nm": 71}, "permittivity_at_633_nm": {"ε1": -17, "ε2": 33}, "dip_in_reflectance": {"wavelength_nm": 660, "reflectance_percent": 71}, "interband_ε2": {"0.5 eV": 102, "0.75 eV": 80, "1 eV": 66, "1.25 eV": 53, "1.5 eV": 44, "2 eV": 33, "3 eV": 9.6, "5 eV": 4.0}, "plasmonic_quality_−ε1/ε2_at_633_nm": 0.52, "colour_CIELAB": {"L*": 89, "a*": -3, "b*": 2, "C*": 3}, "sunlight_absorbed_by_an_opaque_piece_percent": 26, "daylight_through_a_10_nm_film_percent": 13, "width_of_hyperbolic_range_eV": 0.0, "absorption_of_a_small_sphere_in_water_um2_per_um3": {"400 to 700 nm": 11, "700 to 1350 nm": 2.8}, "mean_interband_ε2_from_800_to_2500_nm": 67}, "structure": {"cell": {"a": 4.029, "c": 14.582}, "sites": [["Ti", "1a", 0, 0, 0], ["Ag", "1b", 0, 0, 0.5], ["Ag", "2g", 0, 0, 0.2464], ["Zn", "1c", 0.5, 0.5, 0], ["Zn", "1d", 0.5, 0.5, 0.5], ["Zn", "2h", 0.5, 0.5, 0.2548], ["Zn", "4i", 0, 0.5, 0.1239], ["Zn", "4i", 0, 0.5, 0.3749]], "relaxed_in": "r²SCAN", "starting_structure": "a calculated one from the Alexandria database"}, "ground_state": {"method": "r²SCAN", "program": "dft", "energy_above_hull_meV_per_atom": 32, "magnetic_order": "none"}, "notes_on_the_results": {"notes": ["The free electrons' plasma energy is 5.27 eV (6.1 across c and 3.1 along c). The plasmon is given for light polarised across c, where the crystal conducts best. With the transitions between bands, the lowest plasmon lies at 12.50 eV, where that polarisation's ε₁ rises through zero and ε₂, with the free electrons' part, is 0.97.", "For light polarised across c, the ε₂ of the transitions between bands is already over 1 at 0.3 eV, the lowest energy that is looked at, so no onset is given. A clear window, in which it stays under 1 just above the plasmon, is looked for only where the plasmon lies under 5 eV.", "At 633 nm, depending on the polarisation, it reflects 69% across c and 76% along c, a contrast of 7 points.", "The absorption of a small sphere of it in water has no strong, clear peak between 0.5 and 5 eV, but rises to 121 μm² per μm³ by 5 eV. The sphere's plasmon needs ε₁ near −3.5 and a small ε₂.", "From 0.3 eV, the lowest energy that is looked at, to 1.07 eV, ε₁ is negative for one polarisation and positive for another. But to count as hyperbolic it has to be larger in size than ε₂ in both, and no such range is 0.05 eV wide. Within that stretch it comes nearest at 0.92 eV, where ε is −41 + 53i across c and 23 + 97i along c."]}, "run_times": {"this_property": ["r²SCAN single point with independent-particle optics (16 atoms, 256 k-points, 128-point k-mesh for the optics, 188 bands, k·p interpolation between the k-points): 2.8 min on 4 vCPUs (AMD EPYC)."]}}